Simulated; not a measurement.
{"formula": "C12H10Cl2HgN4O2", "space_group": "P2/c", "property": "spin–orbit splittings at the band edges", "method": {"name": "r²SCAN with spin–orbit coupling", "program": "dft", "known_error": "In our tests on 11 semiconductors with no atom heavier than tellurium, r²SCAN's split-off energies were typically 5% under the measured ones (in Carrier and Wei, arXiv:cond-mat/0403409), while its gaps are usually too narrow, and its spin splittings have had only one test against measurement (Sakano et al., arXiv:1205.3005)."}, "notes": ["The bands, and so the gap, were made self-consistent with spin–orbit coupling, with no atom moved.", "The crystal has an inversion, which with time reversal keeps every level twofold, so no band's spins are split.", "The remaining notes are on the crystal's structure and ground state.", "The gap in r²SCAN+rVV10 is typically 20 to 30% too narrow, by our tests."], "values": {"r²SCAN_gap_without_the_coupling_eV": 3.0, "r²SCAN_gap_with_the_coupling_eV": 3.0, "valence_top_at": "Γ", "conduction_bottom_at": "Γ", "valence_spin_splitting_meV": 0, "valence_spin_splitting_coefficient_α_eV_Å": 0, "conduction_spin_splitting_meV": 0, "conduction_spin_splitting_coefficient_α_eV_Å": 0}, "structure": {"cell": {"a": 7.23, "b": 4.637, "c": 21.062, "beta": 102.28}, "sites": [["Hg", "2e", 0, 0.1094, 0.25], ["C", "4g", 0.0754, 0.3387, 0.0756], ["C", "4g", 0.0986, 0.4628, 0.4221], ["C", "4g", 0.1039, 0.3239, 0.8761], ["C", "4g", 0.2194, 0.3449, 0.6616], ["C", "4g", 0.2369, 0.4397, 0.1175], ["C", "4g", 0.2732, 0.3535, 0.4652], ["O", "4g", 0.2876, 0.1033, 0.4862], ["N", "4g", 0.0512, 0.2322, 0.665], ["N", "4g", 0.4175, 0.4569, 0.9796], ["H", "4g", 0.0839, 0.1666, 0.0415], ["H", "4g", 0.2361, 0.2287, 0.8701], ["H", "4g", 0.3415, 0.2611, 0.6958], ["H", "4g", 0.3749, 0.3499, 0.1172], ["H", "4g", 0.398, 0.2379, 0.9757], ["Cl", "4g", 0.322, 0.1989, 0.2971]], "relaxed_in": "r²SCAN+rVV10", "starting_structure": "a measured one from the Crystallography Open Database"}, "ground_state": {"method": "r²SCAN+rVV10", "program": "dft", "energy_above_hull_meV_per_atom": 258, "magnetic_order": "none"}, "notes_on_the_results": {"notes": ["Without the coupling, neither edge is a threefold level that lies clear of the other bands, so no split-off energy is given.", "The remaining notes are on the crystal's structure and ground state.", "Its volume ends 5% smaller than in the measured structure from which it began. The calculation leaves out thermal and zero-point expansion."]}, "run_times": {"this_property": ["r²SCAN single point, 2 runs (62 atoms): 10 s (18 k-points) and 17 s (60 k-points) on 16 vCPUs (AMD EPYC).", "r²SCAN single point with band energies, 2 runs (62 atoms, 18 k-points): 14 s (bands at 13 k-points) and 24 s (bands at 48 k-points) on 16 vCPUs (AMD EPYC).", "r²SCAN+SOC single point with band energies (62 atoms, 18 k-points, with a search for the band edges over many further k-points): 25 s on 16 vCPUs (AMD EPYC).", "Together these used 24 vCPU-minutes."]}}